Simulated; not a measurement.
{"formula": "K2AuOH", "space_group": "P2_1/m", "property": "refractive index and optical absorption", "method": {"name": "r²SCAN by independent particles, moved to HSE06's gap, without excitons, local fields, phonons or spin–orbit coupling", "program": "dft", "known_error": "In our tests on 54 crystals with direct gaps over 1.2 eV, it missed the refractive index measured below the gap by 3% on average, while Abbe numbers were about a quarter too high, and absorption near the edge was often only half the measured."}, "notes": ["The onsets share the error of HSE06's gap. In our tests on 150 semiconductors to which it gave 1 to 4 eV, HSE06 missed the measured gap by 0.3 eV on average, and was up to about 1 eV too narrow in ionic ones.", "Coordinates of k are in the reciprocal axes of the conventional cell.", "The remaining notes are on the crystal's structure and ground state.", "In our tests on compounds of Rh, Ir, Pd, Pt or Au with oxygen or a halogen, the gap in r²SCAN was typically 30 to 50% narrower than HSE06's, which may itself be too wide."], "caution": "Some of these results are doubtful; see the notes after them.", "structure": {"cell": {"a": 6.792, "b": 4.125, "c": 8.715, "beta": 108.63}, "sites": [["K", "2e", 0.1985, 0.25, 0.3784], ["K", "2e", 0.2069, 0.25, 0.9669], ["Au", "2e", 0.668, 0.25, 0.2977], ["O", "2e", 0.8117, 0.25, 0.8289], ["H", "2e", 0.6614, 0.25, 0.7888]], "relaxed_in": "r²SCAN", "starting_structure": "a calculated one, made by putting other elements into a structure from the Materials Project or the Crystallography Open Database and relaxing it with the learned potential PET-OMat"}, "values": {"refractive_index_at_long_wavelengths": 1.98, "electronic_permittivity": 3.91, "refractive_index_at_589_nm": 2.15, "refractive_index_at_589_nm_by_polarisation": {"at 23° from a": 2.04, "at 42° from c": 2.05, "along b": 2.33}, "birefringence_at_long_wavelengths": 0.149, "birefringence_at_589_nm": 0.288, "abbe_number": 6.6, "onset_of_direct_absorption_at_1_per_μm_eV": 3.16, "onset_above_band_gap_eV": 0.43, "onset_of_direct_absorption_at_10_per_μm_eV": 3.19, "direct_absorption_at_589_nm_per_μm": 0, "efficiency_of_an_ideal_solar_cell_0.5_μm_thick_by_direct_absorption_percent": 2.6}, "ground_state": {"method": "r²SCAN", "program": "dft", "energy_above_hull_meV_per_atom": 30, "magnetic_order": "none"}, "notes_on_the_results": {"notes": ["Every transition is moved up by 0.20 eV, which makes the least direct gap 3.16 eV, as in HSE06. The band gap in HSE06 is 2.73 eV, and without phonons nothing is absorbed between the two.", "The transition across r²SCAN's least direct gap, at a point near k = (0.03, 0.48, 0.46), is allowed: its Kane energy 2|p|²/m is 3.64 eV, as a mean over polarisations. Another strong transition lies only 0.07 eV higher, and isn't counted.", "The polarisations' onsets lie close together: their spread, from where one reaches 1 per μm to where all do, is 0.06 eV.", "Up to 10 eV, the mean ε₂, smoothed by 0.1 eV, has peaks of 5.6 at 3.3 eV, 6.3 at 4.3 eV and 1.3 at 8.5 eV.", "Sunlight (AM1.5G) offers 3.7 mA/cm² above the band gap of 2.73 eV, of which a film 500 nm thick on a mirror, with no reflection at its front, absorbs 1.2 by direct transitions. With only the radiative loss of a perfect absorber with that gap, a film's efficiency would be 2.6%. With so indirect a gap a real film also absorbs with a phonon's help, as silicon does, and could be far more efficient.", "Spin–orbit coupling, which is left out, narrows the least direct gap by 0.08 eV, and may move the onsets by as much."]}, "run_times": {"this_property": ["HSE06 single point with band energies (10 atoms, 50 k-points, bands at 7 k-points): 9 s on 16 vCPUs (AMD EPYC).", "r²SCAN single point with independent-particle optics (10 atoms, 72 k-points, 88 bands, k·p interpolation between the k-points): 46 s on 4 vCPUs (Intel Xeon).", "r²SCAN single point with independent-particle optics (10 atoms, 72 k-points, 1 k-point for the optics, 20 empty bands): 17 s on 4 vCPUs (Intel Xeon).", "Together these used 6.6 vCPU-minutes."]}}